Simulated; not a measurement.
{"formula": "Zr5Te4", "space_group": "I4/m", "property": "dilute substitutional solute", "of": {"solute": "Ir"}, "method": {"name": "r²SCAN supercell, relaxed in a fixed cell and corrected for its strain", "program": "dft", "known_error": "In pure non-magnetic metals, plain r²SCAN missed 22 measured heats of solution by 0.13 eV on average and up to 0.5, 32 changes of volume by 0.6 Å³ and up to 3.8, with transition metals' the worst, and 18 bindings with a vacancy by 0.07 eV and up to 0.2, and all three heats at saturation were 0.3 to 0.7 eV too high; no compound was checked."}, "notes": ["One atom of Ir took the place of one of Te or Zr in a supercell of 54 atoms that repeats every 10.9 Å, and the atoms were relaxed in the fixed cell. Each of three unlike sites was calculated.", "An element's sites are numbered in the order in which the structure lists them.", "The values leave out spin–orbit coupling."], "caution": "Some of these results are doubtful; see the notes after them.", "structure": {"cell": {"a": 10.862, "c": 3.882}, "sites": [["Zr", "2a", 0, 0, 0], ["Zr", "8h", 0.3091, 0.3691, 0], ["Te", "8h", 0.0529, 0.2794, 0]], "relaxed_in": "r²SCAN", "starting_structure": "a measured one from the Crystallography Open Database"}, "values": {"replaces": "Te", "heat_of_solution_from_its_element_eV": 0.07, "chemical_potential_of_the_replaced_atom_for_that_heat_from_its_element_eV": -2.06, "replaces_at_saturation": "Zr", "site_at_saturation": ["Zr", "2a", 0, 0, 0], "heat_of_solution_at_saturation_eV": 1.83, "change_of_volume_Å3_per_solute_atom": 0.9}, "ground_state": {"method": "r²SCAN", "program": "dft", "energy_above_hull_meV_per_atom": 0, "magnetic_order": "none"}, "notes_on_the_results": {"notes": ["Its heat of solution on Te is 0.07 eV, counted from fcc Ir (space group Fm-3m). That is for the growth of the host that favours the solute most, with a chemical potential, counted from the element at 0 K, of −2.06 eV for Te, in equilibrium with solid Zr₂Te from the Materials Project. The heat would be 0.19 eV on Zr1 and 1.73 eV on Zr2, in the growth that favours each. So those differences needn't be site preferences. The Ir prefers the site of Te to that of Zr1 by 0.37 eV where the host is grown poorest in Te, and the site of Zr1 to that of Te by 0.20 eV where it is poorest in Zr. At saturation the heat on Zr1 is 1.83 eV, with chemical potentials, counted from the elements at 0 K, of −1.64 eV for Ir and −0.33 eV for Zr, in equilibrium with solid ZrTe from the Materials Project and solid Zr₅Ir₃ from the Materials Project. The higher the heat at saturation, the less dissolves.", "With the Ir on Te, relaxing moves the nearest atoms: 6 Zr by between 0.16 Å inwards and 0.06 Å outwards. The Ir ends 0.62 Å off the site, and as nearest neighbours has 6 Zr at 2.58 to 2.89 Å. By the cell's stress and the host's bulk modulus, each atom of Ir would swell the crystal by 0.9 Å³, or 4% of a mean atom's volume. The Ir has next to no moment.", "On Zr1 the Ir would change the volume by −6.3 Å³, ends 0.50 Å off the site, and has 6 Zr at 2.67 to 3.20 Å and 1 Te at 3.14 Å. On Zr2 it would change the volume by −0.6 Å³, ends 0.69 Å off the site, and has 4 Zr at 2.70 to 3.07 Å and 4 Te at 2.85 to 2.91 Å.", "No site between the atoms was calculated. Each cell was relaxed again after the Ir had been pushed 0.3 Å off its place, so that no symmetry could hold it. That lowered the cell's energy by 0.16 eV for the lone Ir on Zr1, and the results above are for that form. A lower form may still have been missed. Zero-point motion and the entropy of vibrations are left out."]}, "run_times": {"this_property": ["Choice of a supercell: 2 s on 16 vCPUs (AMD EPYC).", "r²SCAN single point (9 atoms, 648 k-points): 60 s on 4 vCPUs (AMD EPYC 7R43).", "r²SCAN single point, 10 runs: from 9 s (9 atoms, 648 k-points) to 3.7 min (54 atoms, 108 k-points) on 16 vCPUs (AMD EPYC), summing to 21 min.", "r²SCAN relaxation in a fixed cell, 10 runs (54 atoms, 3×3×3 k-mesh): from 35 s (6 steps) to 4.0 min (9 steps) on 16 vCPUs (AMD EPYC), summing to 19 min.", "Together these used 11 vCPU-hours.", "Its runs, timed or not, include those on the perfect crystal, but not any shared ones behind its elements' energies and its competing phases."]}}